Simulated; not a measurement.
{"formula": "Fe2Pd8Pt", "space_group": "Immm", "property": "orbital make-up of the electronic states", "method": {"name": "r²SCAN, with Löwdin's projections of the states", "program": "our DFT code", "known_error": "In our tests on 61 crystals, our DFT code and VASP agreed within 0.05 eV on a centre and 1 point on a share nine times in ten, but another choice of orbitals often changes a share by 10 to 60% of itself, and typically moves a centre by 0.1 eV, or by 0.3 for an early metal's d and 0.7 for a metal's p."}, "notes": ["Our DFT code projects the states on free atoms' orbitals, made orthogonal by Löwdin's method, and our own script averages over energy, so counts and shares are approximate.", "A shell's centre is the mean energy of the middle 80% of its filled states, over all its element's atoms, and its marks are the means around their 10% and 90% points. Its count includes its share of the bonds, so a formally empty shell has one too.", "Energies are from the Fermi level, and states are counted down to −12 eV. A shell may have gaps between its marks, so its centre is a mean and needn't be a level. Weight in a distant band can pull a mark far out, and the centre too.", "Densities of states are of both spins, and are converged to about 5%, except beside narrow peaks and in dips. Those at the Fermi level are averaged over about 0.1 eV, so beside a steep edge they take in its tail.", "The rest of the states lies in shells that aren't named, such as most elements' outer s, or in no orbital, as between the atoms. Most metals' empty p shells aren't projected on, so their neighbours' counts and shares take in part of that weight.", "These states are calculated without spin–orbit coupling, which would split Pt 5d.", "The remaining notes are on the crystal's structure and ground state.", "r²SCAN puts the magnetic metals Cr, Fe and Co too low in energy beside many of their compounds, so one that has been made can seem unstable, most of all where that element is among its competing phases.", "r²SCAN can give a metal moments that are too large, or that the real one lacks, and can choose the wrong order."], "values": {"filled_shells": {"Fe 3d": {"electrons_per_atom": 6.3, "centre_eV": -4.06, "lower_mark_eV": -5.5, "upper_mark_eV": -1.3}, "Pd 4d": {"electrons_per_atom": 9.3, "centre_eV": -2.75, "lower_mark_eV": -4.9, "upper_mark_eV": -0.8}, "Pt 5d": {"electrons_per_atom": 9.0, "centre_eV": -2.83, "lower_mark_eV": -5.0, "upper_mark_eV": -0.5}}, "states_at_the_fermi_level_per_eV_per_atom": 0.53, "mean_states_per_eV_per_atom_in_ranges_from_the_fermi_level": {"−1.5 to 0 eV": 1.39, "−0.3 to 0 eV": 0.76, "0 to 0.3 eV": 0.47, "0 to 1.5 eV": 0.75}, "shares_at_the_fermi_level_percent": {"Pd 4d": 51, "Fe 3d": 16, "Pt 5d": 14, "the rest": 19}, "states_at_the_fermi_level_per_eV_per_atom_of_its_element": {"Fe 3d": 0.47, "Pd 4d": 0.38, "Pt 5d": 0.82}}, "structure": {"cell": {"a": 4.035, "b": 6.92, "c": 11.85}, "sites": [["Fe", "4i", 0, 0, 0.192], ["Pd", "4g", 0, 0.1964, 0], ["Pd", "4j", 0.5, 0, 0.345], ["Pd", "8l", 0, 0.28, 0.3417], ["Pt", "2c", 0.5, 0.5, 0]], "relaxed_in": "r²SCAN", "starting_structure": "a calculated one from the Alexandria database"}, "ground_state": {"method": "r²SCAN", "program": "our DFT code", "energy_above_hull_meV_per_atom": 84, "magnetic_order": "ferromagnetic"}, "notes_on_the_results": {"notes": ["Within 1.5 eV of the Fermi level the density of states, per eV and atom and averaged over about 0.1 eV, is highest (1.90) at the lower end of that range. Within 1.5 eV of the Fermi level it is lowest (0.40) at the upper end of that range."]}, "run_times": {"this_property": ["Our DFT code, r²SCAN single point with density of states (11 atoms, 9×9×9 k-mesh, 17×17×17 k-mesh for the density of states, spin-polarised): 3.0 min on 16 vCPUs (Intel Xeon)."]}}